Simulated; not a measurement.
{"series": "Ions by the loss of L from InH2L (L neutral), in the gas", "what_changes": "the ligand L", "about": "These values are gathered from the members' own records, and the series may have further members that aren't given here. A pair of members is compared in the methods that have both. The methods disagree on it if two put it in opposite orders, each by more than any stated margin, and it's otherwise too close to tell if one is within that margin. Signs are counted likewise. A percentage is null where the mean size is within the margin. Agreement between methods doesn't show that they're right.", "quantities": [{"quantity": "the threshold at 0 K of dissociative ionisation, in eV", "methods_and_checks": ["A threshold is the least energy that an electron has to bring for the parts at rest, with no barrier or resonance calculated, and a negative one means that the step gives out energy. Single points in PySCF, in a triple-zeta basis with diffuse functions (quadruple zeta for CCSD(T)), on ωB97X-D3(BJ) structures, with a shared spin–orbit shift and, unless the value is vertical, zero-point energy. A member may never have been made. Each ion has the lowest form that any start reached. Other isomers weren't searched for, and may lie lower. The check that follows covers only the members that are marked as within it. On 16 measured thresholds of dissociative ionisation (of halomethanes, three hydrides and three carbonyls), ωB97M-V is off by a mean of 0.25 eV (2.1%), which passes the limit of 3% that was set beforehand, as do its trends."], "members": [{"member": "e⁻ + InH2(PH3) → InH2⁺ + PH3 + 2 e⁻ (L = PH3, phosphine)", "ωB97M-V": 6.95, "PBE0-D3(BJ)": 7.09, "r²SCAN-D4": 7.19, "B2GP-PLYP-D3(BJ)": 7.03, "CCSD(T)": 7.0}, {"member": "e⁻ + InH2(AsH3) → InH2⁺ + AsH3 + 2 e⁻ (L = AsH3, arsine)", "ωB97M-V": 6.88, "PBE0-D3(BJ)": 7.01, "r²SCAN-D4": 7.09, "B2GP-PLYP-D3(BJ)": 6.97, "CCSD(T)": 6.92}, {"member": "e⁻ + InH2(NH3) → InH2⁺ + NH3 + 2 e⁻ (L = NH3, ammine)", "ωB97M-V": 7.24, "PBE0-D3(BJ)": 7.3, "r²SCAN-D4": 7.42, "B2GP-PLYP-D3(BJ)": 7.23, "CCSD(T)": 7.27}, {"member": "e⁻ + InH2(NMe3) → InH2⁺ + NMe3 + 2 e⁻ (L = NMe3, trimethylamine)", "ωB97M-V": 7.43, "PBE0-D3(BJ)": 7.45, "r²SCAN-D4": 7.59, "B2GP-PLYP-D3(BJ)": 7.48, "CCSD(T)": 7.52}, {"member": "e⁻ + InH2(OH2) → InH2⁺ + H2O + 2 e⁻ (L = OH2, aqua)", "ωB97M-V": 7.01, "PBE0-D3(BJ)": 7.04, "r²SCAN-D4": 7.18, "B2GP-PLYP-D3(BJ)": 6.98, "CCSD(T)": 7.02}], "agreement": {"margin": 0.05, "all methods": {"on_each_member's_sign": {"agree": 5, "disagree": 0}, "on_each_pair's_order": {"agree": 8, "disagree": 0, "too_close_to_tell": 2}}, "PBE0-D3(BJ) against ωB97M-V": {"on_each_member's_sign": {"agree": 5, "disagree": 0}, "on_each_pair's_order": {"agree": 8, "disagree": 0, "too_close_to_tell": 2}, "mean_difference": 0.076, "mean_absolute_difference_as_percent_of_the_mean_size": 1.1, "mean_absolute_difference_in_changes_between_members_as_percent_of_their_mean_size": 24.5}, "r²SCAN-D4 against ωB97M-V": {"on_each_member's_sign": {"agree": 5, "disagree": 0}, "on_each_pair's_order": {"agree": 9, "disagree": 0, "too_close_to_tell": 1}, "mean_difference": 0.192, "mean_absolute_difference_as_percent_of_the_mean_size": 2.7, "mean_absolute_difference_in_changes_between_members_as_percent_of_their_mean_size": 14.4}, "B2GP-PLYP-D3(BJ) against ωB97M-V": {"on_each_member's_sign": {"agree": 5, "disagree": 0}, "on_each_pair's_order": {"agree": 8, "disagree": 0, "too_close_to_tell": 2}, "mean_difference": 0.036, "mean_absolute_difference_as_percent_of_the_mean_size": 0.7, "mean_absolute_difference_in_changes_between_members_as_percent_of_their_mean_size": 23.7}, "CCSD(T) against ωB97M-V": {"on_each_member's_sign": {"agree": 5, "disagree": 0}, "on_each_pair's_order": {"agree": 9, "disagree": 0, "too_close_to_tell": 1}, "mean_difference": 0.044, "mean_absolute_difference_as_percent_of_the_mean_size": 0.6, "mean_absolute_difference_in_changes_between_members_as_percent_of_their_mean_size": 12.9}}}, {"quantity": "the threshold at 0 K of dissociative attachment, with the electron on what remains, in eV", "methods_and_checks": ["A threshold is the least energy that an electron has to bring for the parts at rest, with no barrier or resonance calculated, and a negative one means that the step gives out energy. Single points in PySCF, in a triple-zeta basis with diffuse functions (quadruple zeta for CCSD(T)), on ωB97X-D3(BJ) structures, with a shared spin–orbit shift and, unless the value is vertical, zero-point energy. A member may never have been made. Each ion has the lowest form that any start reached. Other isomers weren't searched for, and may lie lower. Thresholds of attachment aren't checked against measurements."], "members": [{"member": "e⁻ + InH2(PH3) → InH2⁻ + PH3 (L = PH3, phosphine)", "ωB97M-V": -1.06, "PBE0-D3(BJ)": -0.93, "r²SCAN-D4": -0.91, "B2GP-PLYP-D3(BJ)": -0.94, "CCSD(T)": -1.09}, {"member": "e⁻ + InH2(AsH3) → InH2⁻ + AsH3 (L = AsH3, arsine)", "ωB97M-V": -1.13, "PBE0-D3(BJ)": -1.02, "r²SCAN-D4": -1.01, "B2GP-PLYP-D3(BJ)": -1.0, "CCSD(T)": -1.17}, {"member": "e⁻ + InH2(NH3) → InH2⁻ + NH3 (L = NH3, ammine)", "ωB97M-V": -0.78, "PBE0-D3(BJ)": -0.73, "r²SCAN-D4": -0.69, "B2GP-PLYP-D3(BJ)": -0.74, "CCSD(T)": -0.82}, {"member": "e⁻ + InH2(NMe3) → InH2⁻ + NMe3 (L = NMe3, trimethylamine)", "ωB97M-V": -0.59, "PBE0-D3(BJ)": -0.57, "r²SCAN-D4": -0.51, "B2GP-PLYP-D3(BJ)": -0.49, "CCSD(T)": -0.57}, {"member": "e⁻ + InH2(OH2) → InH2⁻ + H2O (L = OH2, aqua)", "ωB97M-V": -1.01, "PBE0-D3(BJ)": -0.98, "r²SCAN-D4": -0.92, "B2GP-PLYP-D3(BJ)": -0.99, "CCSD(T)": -1.07}], "agreement": {"margin": 0.05, "all methods": {"on_each_member's_sign": {"agree": 5, "disagree": 0}, "on_each_pair's_order": {"agree": 8, "disagree": 0, "too_close_to_tell": 2}}, "PBE0-D3(BJ) against ωB97M-V": {"on_each_member's_sign": {"agree": 5, "disagree": 0}, "on_each_pair's_order": {"agree": 8, "disagree": 0, "too_close_to_tell": 2}, "mean_difference": 0.068, "mean_absolute_difference_as_percent_of_the_mean_size": 7.4, "mean_absolute_difference_in_changes_between_members_as_percent_of_their_mean_size": 22.1}, "r²SCAN-D4 against ωB97M-V": {"on_each_member's_sign": {"agree": 5, "disagree": 0}, "on_each_pair's_order": {"agree": 9, "disagree": 0, "too_close_to_tell": 1}, "mean_difference": 0.106, "mean_absolute_difference_as_percent_of_the_mean_size": 11.6, "mean_absolute_difference_in_changes_between_members_as_percent_of_their_mean_size": 12.5}, "B2GP-PLYP-D3(BJ) against ωB97M-V": {"on_each_member's_sign": {"agree": 5, "disagree": 0}, "on_each_pair's_order": {"agree": 8, "disagree": 0, "too_close_to_tell": 2}, "mean_difference": 0.082, "mean_absolute_difference_as_percent_of_the_mean_size": 9.0, "mean_absolute_difference_in_changes_between_members_as_percent_of_their_mean_size": 22.1}, "CCSD(T) against ωB97M-V": {"on_each_member's_sign": {"agree": 5, "disagree": 0}, "on_each_pair's_order": {"agree": 9, "disagree": 0, "too_close_to_tell": 1}, "mean_difference": -0.03, "mean_absolute_difference_as_percent_of_the_mean_size": 4.2, "mean_absolute_difference_in_changes_between_members_as_percent_of_their_mean_size": 12.5}}}]}